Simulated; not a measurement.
{"formula": "CaTe2F10", "space_group": "C2/c", "property": "Seebeck coefficient against doping and temperature", "of": {"carriers": "holes"}, "method": {"name": "Boltzmann equation at a constant relaxation time, on HSE06's bands with spin–orbit coupling, as our own script fitted them to its levels and r²SCAN's", "program": "The DFT code and BoltzTraP2 26.3.1", "known_error": "In our only tests with gaps over 1 eV in r²SCAN, on three oxides and TiCoSb, whose gaps reach 2.2 eV, it fell short of all 14 measured coefficients, typically by a third."}, "notes": ["BoltzTraP2 interpolated the bands from 162 k-points that symmetry leaves distinct, and misses further points near the edges by about 2 meV.", "Each mass is that of one parabolic band with as many holes and the same conductivity or Seebeck coefficient.", "The values without an axis are for grains of all orientations side by side. In so low a symmetry the axes are the conductivity's principal ones, which are found anew at each doping and temperature.", "While one sign of carrier conducts, the coefficient depends on how the relaxation time changes with energy, and not on its length. The second set of values has scattering in proportion to the density of states, which in doped crystals missed measurements by more, nearly always falling short, and sometimes had the wrong sign.", "Doping only moves the Fermi level in the static crystal's bands, which is crude at 10²¹ per cm³. Phonon drag and polarons are left out, and whether the crystal can be so doped or so heated isn't calculated.", "The remaining notes are on the crystal's structure and ground state.", "The gap of a halide in r²SCAN+rVV10 is typically 25 to 35% too narrow, by our tests."], "caution": "Some of these results are doubtful; see the notes after them.", "structure": {"cell": {"a": 17.511, "b": 4.269, "c": 10.123, "beta": 111.02}, "sites": [["Ca", "4e", 0, 0.1287, 0.25], ["Te", "8f", 0.1538, 0.4985, 0.549], ["F", "8f", 0.0612, 0.227, 0.511], ["F", "8f", 0.0658, 0.3386, 0.8614], ["F", "8f", 0.0939, 0.3029, 0.1593], ["F", "8f", 0.1733, 0.167, 0.429], ["F", "8f", 0.1978, 0.2177, 0.706]], "relaxed_in": "r²SCAN+rVV10", "starting_structure": "a calculated one from the Open Quantum Materials Database"}, "values": {"net_doping_per_cm3": [1e+18, 1e+19, 1e+20, 1e+21], "seebeck_coefficient_microvolt_per_K": {"300 K": [686, 488, 293, 124], "600 K": [786, 588, 391, 203], "900 K": [834, 636, 438, 244]}, "seebeck_coefficient_with_scattering_by_density_of_states_microvolt_per_K": {"300 K": [617, 419, 225, 65], "600 K": [732, 534, 338, 161], "900 K": [809, 611, 414, 230]}, "seebeck_coefficient_by_axis_microvolt_per_K": {"best conducting": {"300 K": [694, 496, 301, 132], "600 K": [794, 596, 399, 210], "900 K": [835, 636, 438, 242]}, "second": {"300 K": [690, 492, 297, 131], "600 K": [791, 593, 395, 207], "900 K": [843, 645, 447, 254]}, "third": {"300 K": [658, 460, 263, 74], "600 K": [742, 544, 346, 156], "900 K": [804, 606, 408, 219]}}, "conductivity_over_relaxation_time_1e18_per_ohm_m_s": {"300 K": [0.0066, 0.066, 0.63, 4.8], "600 K": [0.0044, 0.044, 0.43, 3.9], "900 K": [0.0036, 0.036, 0.36, 3.4]}, "conductivity_over_relaxation_time_by_axis_1e18_per_ohm_m_s": {"best conducting": {"300 K": [0.01, 0.1, 0.97, 7.7], "600 K": [0.0071, 0.071, 0.7, 6.5], "900 K": [0.006, 0.06, 0.6, 5.7]}, "second": {"300 K": [0.0063, 0.063, 0.61, 4.8], "600 K": [0.0043, 0.043, 0.43, 3.9], "900 K": [0.0037, 0.037, 0.37, 3.5]}, "third": {"300 K": [0.0034, 0.034, 0.32, 2.0], "600 K": [0.0016, 0.016, 0.16, 1.2], "900 K": [0.0011, 0.011, 0.11, 0.97]}}, "fermi_level_below_the_valence_band_top_eV": {"300 K": [-0.15, -0.09, -0.03, 0.05], "600 K": [-0.36, -0.24, -0.12, 0.01], "900 K": [-0.59, -0.41, -0.23, -0.04]}, "conductivity_mass_in_electron_masses": {"300 K": [4.3, 4.3, 4.4, 5.8], "600 K": [6.5, 6.5, 6.6, 7.3], "900 K": [7.8, 7.8, 7.9, 8.3]}, "seebeck_mass_in_electron_masses": {"300 K": [4.5, 4.5, 4.5, 4.7], "600 K": [4.8, 4.8, 4.9, 4.9], "900 K": [4.7, 4.7, 4.7, 4.6]}, "highest_power_factor_over_relaxation_time_1e10_W_per_m_K2_s": {"300 K": 7.8, "600 K": 16, "900 K": 20}, "doping_at_that_power_factor_per_cm3": {"300 K": 5e+20, "600 K": 1e+21, "900 K": 1e+21}, "seebeck_coefficient_at_that_power_factor_microvolt_per_K": {"300 K": 166, "600 K": 203, "900 K": 244}, "gap_of_these_bands_eV": 6.67}, "ground_state": {"method": "r²SCAN+rVV10", "program": "dft", "energy_above_hull_meV_per_atom": 9, "magnetic_order": "none"}, "notes_on_the_results": {"notes": ["The bands are r²SCAN's, corrected by a fit to HSE06's own levels at 36 k-points. Near the edges the fit misses a point that is left out of it by about 2 meV, on average.", "The bands have a gap of 6.67 eV, against a gap of 5.74 eV in r²SCAN with spin–orbit coupling.", "Within 0.3 eV of their top, the valence bands have maxima at a point near k = (0.01, 0.39, 0) (2 valleys), at the zone-boundary point k = (0.5, 0.5, 0) (one valley, 0.10 eV lower) and at the zone-boundary point k = (0.5, 0.5, −0.5) (2 valleys, 0.20 eV lower). Here k is in the reciprocal axes of the conventional cell. Valleys with a barrier of under 15 meV between them count as one.", "The highest power factor is sought among the dopings of 10¹⁷ to 10²¹ per cm³ that give the coefficient the carriers' own sign, and leave the Fermi level within 0.5 eV of the gap. At 600 and 900 K it is still rising at one of those limits.", "The remaining notes are on the crystal's structure and ground state.", "The crystal's relaxation moved far from the starting structure."]}, "run_times": {"this_property": ["r²SCAN single point (26 atoms, 36 k-points): 12 s on 4 vCPUs (AMD EPYC).", "r²SCAN single point (26 atoms, 108 k-points): 12 s on 16 vCPUs (AMD EPYC).", "r²SCAN single point with band energies, 3 runs (26 atoms, 36 k-points): from 6 s (bands at 15 k-points) to 14 s (bands at 65 k-points) on 16 vCPUs (AMD EPYC), summing to 29 s.", "r²SCAN+SOC single point with band energies, 6 runs (26 atoms, 36 k-points): from 25 s (bands at 6 k-points) to 81 s (bands at 61 k-points) on 16 vCPUs (Intel Xeon), summing to 5.5 min.", "Gaussian-process model of a hybrid's correction to the bands, 3 runs: 1 s each on 4 vCPUs (Intel Xeon), summing to 3 s.", "HSE06+SOC single point with band energies, 5 runs (26 atoms, 15 k-points, bands at 6 k-points, light settings): 1.9 to 2.9 min each on 32 vCPUs (Intel Xeon), summing to 11 min.", "BoltzTraP2, band interpolation and Boltzmann transport (26 atoms, 10 bands, 162 irreducible k-points): 4 s on 4 vCPUs (Intel Xeon).", "BoltzTraP2, band interpolation and search for valleys (26 atoms, 10 bands, 162 irreducible k-points): 2 s on 4 vCPUs (Intel Xeon).", "Together these used 7.5 vCPU-hours."]}}